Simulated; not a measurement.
{"formula": "CaY2P", "space_group": "R-3m", "property": "magnetic ground state among collinear orders", "method": {"name": "r²SCAN+rVV10", "program": "dft", "known_error": "On metals with no moment on V to Ni or in an f shell in our tests, it told rightly whether a magnet has a net moment or is an antiferromagnet in 4 of 7, gave moments to 7 of 18 that have no magnetic order, and made weak magnets' moments several times too large. Its competing phases and elements may have used any of our builds. Put on one zero, their energies agreed within 0.13 meV per atom in nine of ten, but about one magnetic run in fifty ended in another state."}, "notes": ["The moments are spins alone, and a site's is that within a sphere whose radius is about 0.4 of its atom's shortest bond."], "caution": "Some of these results are doubtful; see the notes after them.", "values": {"magnetic_order": "antiferromagnetic", "kind_of_order_is_decided_in_this_method": true, "net_moment_μB_per_formula_unit": 0.0, "site_moments_μB": {"Y": [0.08, -0.08]}, "list_of_orders": [{"order": "the ground state's order", "energy_meV_per_magnetic_atom": -41}, {"order": "parallel spins", "energy_meV_per_magnetic_atom": 0}, {"order": "no moments", "energy_meV_per_magnetic_atom": 19.6}]}, "structure": {"cell": {"a": 3.909, "c": 28.638}, "sites": [["Ca", "3a", 0, 0, 0], ["Y", "6c", 0, 0, 0.2214], ["P", "3b", 0, 0, 0.5]], "relaxed_in": "r²SCAN+rVV10", "starting_structure": "a calculated one from the Alexandria database"}, "ground_state": {"method": "r²SCAN+rVV10", "program": "dft", "energy_above_hull_meV_per_atom": 68}, "notes_on_the_results": {"notes": ["By their coarse meshes of k-points, the list's energies can be several meV off.", "Spins are opposed in all of the Y–Y pairs at 3.86 Å and in none at 3.91 Å. The spins form alternating (001) layers, 3.1 to 6.4 Å apart. Only some starts reach its moments, and DFT often gives such a metal moments that the real one lacks, so this one's may not be real.", "This is the lowest state found from seven collinear starts. The list's distances and energies, per Y, are from rougher runs with fewer k-points, on the structure relaxed from parallel spins. With the two compared states relaxed and with the full k-points, this state lies 40 meV per Y below parallel spins. The list leaves out further states, from −30 up."]}}